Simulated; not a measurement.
{"formula": "Cs2KCmF6", "space_group": "P-1", "property": "refractive index and optical absorption", "method": {"name": "r²SCAN by independent particles, moved to HSE06's gap, without excitons, local fields, phonons or spin–orbit coupling", "program": "dft", "known_error": "We have no test on magnets, and in our tests on 54 other crystals with direct gaps over 1.2 eV, it missed the refractive index measured below the gap by 3% on average."}, "notes": ["In a magnet one shift for all transitions is crude, and those within an ion's own shell, which colour many such crystals, are missing. If p, d or f levels of Cm form a band edge, spin–orbit coupling mixes them, which can brighten a weak or forbidden transition, though not one that parity forbids, and can shrink the spread between polarisations. r²SCAN misplaces the f levels of Cm, so the transitions from or to them are unreliable.", "Spin–orbit coupling, which is left out, narrows the band gap by an estimated 0.72 eV, and may move the onsets by as much.", "The onsets share the error of HSE06's gap. We have no test on such magnets, and in our tests on four magnetic dioxides of actinides HSE06 missed the measured gap by 0.3 eV on average.", "The remaining notes are on the crystal's structure and ground state.", "Nearly all the compounds of Cm from which the hull is built are copies of like elements' compounds, so a missing competing phase is likelier than usual.", "The gap of a halide in r²SCAN is typically 25 to 35% too narrow, by our tests.", "With spin–orbit coupling a gap in r²SCAN is usually too narrow, so it needn't be nearer the real one than the gap without.", "r²SCAN can choose the wrong magnetic order, or give one to a crystal that really has none."], "caution": "The crystal's structure or ground state is in some doubt; see the notes after the results.", "values": {"refractive_index_at_long_wavelengths": 1.49, "electronic_permittivity": 2.22, "refractive_index_at_589_nm": 1.5, "birefringence_at_long_wavelengths": 0.002, "birefringence_at_589_nm": 0.002, "abbe_number": 82, "onset_of_direct_absorption_at_1_per_μm_eV": 7.65, "onset_above_band_gap_eV": 1.63, "onset_of_direct_absorption_at_10_per_μm_eV": 7.83, "direct_absorption_at_589_nm_per_μm": 0, "efficiency_of_an_ideal_solar_cell_0.5_μm_thick_by_direct_absorption_percent": 0.0}, "structure": {"cell": {"a": 6.719, "b": 6.72, "c": 6.791, "alpha": 60.52, "beta": 60.4, "gamma": 89.99}, "sites": [["Cs", "2i", 0.2483, 0.7483, 0.5001], ["K", "1a", 0, 0, 0], ["Cm", "1e", 0.5, 0.5, 0], ["F", "2i", 0.2144, 0.3219, 0.9979], ["F", "2i", 0.2596, 0.2736, 0.4671], ["F", "2i", 0.326, 0.7917, 0.9898]], "relaxed_in": "r²SCAN", "starting_structure": "a guess, made by putting other elements into another crystal's structure, with its cell estimated from like compounds, by learned potentials and a fit to DFT's volumes"}, "ground_state": {"method": "r²SCAN", "program": "dft", "energy_above_hull_meV_per_atom": 9, "magnetic_order": "ferromagnetic", "kind_of_order_is_decided_in_this_method": false}, "notes_on_the_results": {"notes": ["Every transition is moved up by 1.65 eV, which makes the least direct gap 6.03 eV, as in HSE06. That is also its band gap.", "The transition across r²SCAN's least direct gap, at Γ, is weak: its Kane energy 2|p|²/m is 0.29 eV, as a mean over polarisations. That is summed over the 3 transitions within about 0.03 eV of the lowest. The first transition at that point whose mean Kane energy is 1 eV or more lies 2.24 eV higher.", "Direct absorption that is under 1 per μm, but can still matter in a thick piece, begins at the least direct gap of 6.03 eV.", "Some polarisation reaches 1 per μm at 7.62 eV, and at 7.74 eV all of them do, a spread of 0.12 eV. The first polarisation lies at 12° from a and the last nearly perpendicular to the ab plane, 84° apart.", "Up to 13 eV, the mean ε₂, smoothed by 0.1 eV, has 5 peaks, of which the lowest in energy and the most prominent are 0.61 at 7.9 eV, 0.96 at 8.4 eV, 2.3 at 11.2 eV and 2.5 at 12.0 eV.", "The remaining notes are on the crystal's structure and ground state.", "The magnetic order is undecided, since the lowest states are too close to rank with confidence.", "The gap depends on the order: in r²SCAN and on the same k-points, another state, with opposed spins and no net moment, has a gap that is 0.07 eV wider."]}, "run_times": {"this_property": ["HSE06 single point with band energies (10 atoms, 3×3×3 k-mesh, bands at 7 k-points, spin-polarised): 1.9 min on 16 vCPUs (Intel Xeon).", "r²SCAN single point with independent-particle optics, 2 runs (10 atoms, 192 k-points, spin-polarised): 48 s (1 k-point for the optics, 34 empty bands) and 9.8 min (54 empty bands, k·p interpolation between the k-points) on 16 vCPUs (Intel Xeon).", "Together these used 3.3 vCPU-hours."]}}